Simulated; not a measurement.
{"material": "amorphous SiO₂/largely crystalline HfO₂ with an oxide layer of 75% Tl and 25% Lu", "family": "dipole layers between amorphous silica and largely crystalline hafnia", "design": {"dopant": "Tl", "codopant": "Lu", "share": 25}, "added_cations_1e14_per_cm2": {"Lu": 1.81, "Tl": 5.44}, "method": "Learned potentials made this structure. NEP89 quenched the two films, and PET-MAD relaxed them, and then, with every mass set to 25 u, melted the middle of the stack at 5000 K, held it at 3200 K for 4.5 ps, cooled it to 1400 K in 9 ps and then to 100 K, and relaxed it. r²SCAN at 500 eV (PAW, Γ point, dipole correction) then relaxed it for up to 12 steps, towards 0.12 eV/Å. Atoms tagged 0 stayed where the potentials put them, and those tagged 2 moved as one body. The undoped stacks' and crystalline oxides' values were calculated beforehand in the DFT code, with the same PAW files. A threshold shift is the vacuum step of a blank, which is the same stack with a layer of HfO₂, less this stack's.", "check_against_measurements": "This method missed its check: for six elements, differences between mean shifts were 0.32 V off, where 0.25 was allowed and predicting no change gives 0.44. That supports a large change's direction, and not its size. The other quantities are unchecked. No measured shift was compared for Lu. No measured shift was compared for Tl.", "limits": "There is no silicon channel, gate metal or fixed charge, and the layer was put at the interface by hand. The potentials have no explicit long-range electrostatics. PET-MAD's energies favour large dipoles more than r²SCAN's do, so it probably exaggerates differences between layers. The slab's free faces can set its gap. The melt's height is fixed by an assumed volume for each oxide, which the added thickness mostly repeats.", "note": "This is one small glass. Its step scatters from glass to glass by 0.6 to 1.2 V, depending on the layer, so only the mean of many is a prediction. A state's shares are as the DFT code divides it among the atoms, and another division would give other shares.", "zero_of_the_shifts": "The blank only adds HfO₂ to HfO₂, which should shift nothing, yet its vacuum step lies 0.26 ± 0.05 V from that of the stack with no layer, for an unknown cause. So the zero of these shifts is unsure by about that much, and those from the blank were mostly more negative than the measured ones.", "threshold_shift_of_all_cells_V": {"mean": -0.872, "standard_error": 0.071, "cells": 125, "mean_from_the_stack_with_no_layer": -0.607}, "r2SCAN": {"vacuum_step_hafnia_less_silica_eV": 1.665, "slab_gap_eV": 1.686, "highest_filled_state_shares": {"Si": 0.0, "O": 0.5, "Hf": 0.03, "Tl": 0.46, "Lu": 0.01}, "lowest_empty_state_shares": {"Si": 0.07, "O": 0.46, "Hf": 0.0, "Tl": 0.47, "Lu": 0.0}, "threshold_shift_V": -3.069, "largest_force_left_eV_per_angstrom": 1.795, "dopants": {"Lu": {"effective_coordination_number": 4.95, "oxygen_bond_angstrom": 2.167, "share_of_its_oxygens_on_Si": 0.78, "share_of_its_oxygens_on_Hf": 0.67}, "Tl": {"effective_coordination_number": 3.46, "oxygen_bond_angstrom": 2.556, "share_of_its_oxygens_on_Si": 0.67, "share_of_its_oxygens_on_Hf": 0.52}}, "Si_O_Si_bridges": 42, "oxygens_on_one_Si": 12, "O_O_bonds": 0}, "structure_from_the_learned_potentials": {"cell_angstrom": [10.5, 10.5, 29.0], "elements": "Si O Si O O Si Si O Si O O O O Si O Si O O O O Si O Si O O Si Si Si O O O O Si O O Si O O O Si O O O Si O Si O O O O O O O Si Si O O O O O O O Si Si Si O Si O O Si O O O Hf O O O Hf Hf O Hf O O O O O O O O O O Hf O O O Hf O O O Hf O O O O O Hf O O O Hf O Hf O Hf Hf O Hf O O O O O Hf Hf O Hf Hf O O O Hf O Hf Hf O O Hf O O O Hf O Hf Hf Tl O O Tl Tl O O Tl Tl O O Lu Lu Tl", "tags": "00001100011011111111101000011110101011010100110101001100111000000000110012211121221212212221111111212211222122122122121112221111221221122122211111111111111111", "positions_angstrom": [[4.75, 7.036, 8.696], [2.42, 5.132, 5.95], [0.911, 1.338, 6.215], [9.968, 1.146, 5.446], [8.246, 0.412, 12.29], [7.161, 5.516, 9.42], [4.015, 5.354, 6.328], [6.361, 6.863, 8.906], [9.177, 10.267, 5.879], [9.938, 7.7, 9.405], [10.174, 9.524, 13.708], [8.077, 5.046, 8.049], [0.11, 2.33, 12.391], [3.736, 1.176, 10.609], [7.584, 9.473, 14.464], [8.982, 7.577, 10.733], [3.448, 4.531, 10.177], [3.212, 3.651, 14.26], [4.348, 0.961, 9.133], [1.906, 8.868, 9.652], [2.024, 4.747, 9.432], [4.184, 5.686, 7.937], [3.087, 8.656, 10.811], [8.884, 2.545, 8.161], [4.571, 6.675, 5.54], [6.017, 2.934, 6.303], [1.333, 4.062, 6.544], [8.773, 10.359, 13.786], [2.505, 8.034, 12.136], [5.719, 4.583, 14.983], [3.713, 10.152, 11.186], [9.097, 10.41, 7.519], [1.058, 2.667, 11.261], [2.568, 8.235, 5.559], [4.63, 2.418, 11.232], [8.727, 3.839, 7.188], [8.088, 8.959, 10.572], [6.941, 0.853, 9.893], [7.56, 3.459, 6.098], [0.077, 6.83, 15.867], [10.188, 4.301, 6.55], [3.775, 6.056, 14.825], [1.618, 2.688, 5.709], [0.97, 7.788, 8.912], [1.629, 6.293, 9.13], [8.177, 0.096, 10.721], [4.386, 8.223, 7.636], [2.196, 1.735, 10.644], [6.209, 0.022, 7.555], [9.537, 0.698, 9.942], [0.701, 8.116, 7.377], [10.209, 9.089, 5.358], [0.939, 4.06, 10.468], [4.768, 4.051, 11.02], [6.171, 10.5, 5.925], [0.667, 1.459, 7.815], [9.038, 7.082, 15.434], [6.118, 4.465, 10.102], [4.157, 7.593, 10.096], [5.818, 1.536, 5.463], [7.659, 10.104, 5.349], [1.819, 3.884, 8.065], [4.148, 8.184, 6.013], [5.887, 1.155, 8.664], [1.2, 8.951, 6.073], [4.926, 4.071, 5.91], [9.696, 1.158, 8.405], [5.078, 9.391, 5.424], [8.146, 6.17, 10.498], [4.39, 4.724, 14.055], [1.77, 10.483, 6.085], [5.759, 2.565, 7.874], [1.949, 0.839, 20.022], [4.324, 2.537, 23.227], [0.324, 9.541, 21.638], [3.367, 5.763, 17.517], [0.936, 8.213, 15.586], [5.817, 2.566, 19.496], [6.99, 7.787, 22.124], [7.656, 2.491, 18.528], [4.327, 6.036, 23.226], [3.181, 0.788, 23.649], [6.846, 9.552, 17.876], [5.623, 7.786, 23.596], [10.448, 8.206, 19.303], [0.326, 6.039, 21.638], [5.574, 9.54, 21.64], [5.908, 7.666, 15.917], [0.371, 4.287, 23.593], [8.1, 2.537, 21.835], [8.102, 6.038, 21.833], [3.685, 5.893, 19.527], [7.155, 8.054, 20.039], [9.78, 7.324, 12.052], [6.49, 0.7, 20.09], [5.638, 9.466, 19.446], [9.226, 0.973, 14.876], [4.139, 3.956, 19.602], [8.43, 4.288, 23.646], [0.349, 6.132, 19.31], [5.572, 2.539, 21.64], [3.182, 7.788, 23.648], [0.428, 2.645, 18.533], [8.358, 7.344, 17.924], [0.321, 2.536, 21.636], [9.576, 2.536, 23.223], [3.18, 4.288, 23.651], [9.244, 9.692, 17.032], [5.622, 4.286, 23.596], [9.578, 9.537, 23.227], [9.335, 0.535, 19.687], [9.575, 6.036, 23.223], [0.374, 0.789, 23.595], [5.217, 5.968, 16.59], [1.739, 4.288, 22.122], [2.852, 9.538, 21.836], [2.504, 2.655, 18.942], [5.574, 6.037, 21.639], [1.454, 10.112, 17.51], [2.603, 3.091, 17.041], [9.256, 4.995, 19.434], [8.432, 0.79, 23.651], [4.326, 9.538, 23.225], [6.989, 0.788, 22.125], [3.794, 9.202, 18.984], [8.78, 9.278, 19.001], [0.386, 10.179, 15.838], [1.747, 4.655, 19.838], [2.849, 2.538, 21.838], [2.853, 6.037, 21.836], [7.368, 5.956, 19.022], [5.622, 0.789, 23.598], [1.739, 0.787, 22.121], [1.847, 9.479, 19.259], [2.152, 7.367, 19.924], [8.101, 9.538, 21.842], [1.741, 7.788, 22.122], [6.774, 4.318, 20.119], [8.432, 7.785, 23.65], [0.373, 7.789, 23.594], [6.988, 4.288, 22.122], [0.708, 5.957, 14.617], [7.719, 8.455, 16.302], [9.368, 2.506, 19.573], [0.229, 2.799, 14.801], [5.37, 6.668, 18.746], [6.821, 5.064, 17.343], [4.934, 8.928, 14.064], [8.272, 5.252, 13.846], [4.853, 4.798, 12.438], [0.532, 6.057, 17.221], [7.308, 2.548, 16.136], [8.314, 7.542, 7.099], [4.312, 1.622, 18.63], [1.601, 0.929, 15.006], [0.828, 7.789, 13.356], [2.196, 4.822, 15.927], [3.783, 1.448, 15.727]]}, "structure_after_r2SCAN": {"cell_angstrom": [10.5, 10.5, 29.0], "elements": "Si O Si O O Si Si O Si O O O O Si O Si O O O O Si O Si O O Si Si Si O O O O Si O O Si O O O Si O O O Si O Si O O O O O O O Si Si O O O O O O O Si Si Si O Si O O Si O O O Hf O O O Hf Hf O Hf O O O O O O O O O O Hf O O O Hf O O O Hf O O O O O Hf O O O Hf O Hf O Hf Hf O Hf O O O O O Hf Hf O Hf Hf O O O Hf O Hf Hf O O Hf O O O Hf O Hf Hf Tl O O Tl Tl O O Tl Tl O O Lu Lu Tl", "tags": "00001100011011111111101000011110101011010100110101001100111000000000110012211121221212212221111111212211222122122122121112221111221221122122211111111111111111", "positions_angstrom": [[4.75, 7.036, 8.696], [2.42, 5.132, 5.95], [0.911, 1.338, 6.215], [9.968, 1.146, 5.446], [8.18, 0.42, 12.189], [7.189, 5.518, 9.409], [4.015, 5.354, 6.328], [6.361, 6.863, 8.906], [9.177, 10.267, 5.879], [9.902, 7.668, 9.293], [10.093, 9.525, 13.615], [8.077, 5.046, 8.049], [0.222, 2.465, 12.539], [3.798, 1.193, 10.668], [7.49, 9.314, 14.203], [8.948, 7.598, 10.643], [3.607, 4.448, 10.0], [2.584, 3.638, 13.254], [4.357, 0.935, 9.161], [1.879, 8.872, 9.666], [2.095, 4.748, 9.456], [4.184, 5.686, 7.937], [3.09, 8.667, 10.795], [8.884, 2.545, 8.161], [4.571, 6.675, 5.54], [6.017, 2.934, 6.303], [1.333, 4.062, 6.544], [8.657, 10.295, 13.643], [2.581, 7.932, 12.091], [4.984, 3.84, 14.871], [3.682, 10.152, 11.192], [9.097, 10.41, 7.519], [1.466, 3.005, 11.794], [2.568, 8.235, 5.559], [4.87, 2.355, 11.174], [8.727, 3.839, 7.188], [8.042, 8.96, 10.438], [6.967, 0.878, 9.834], [7.56, 3.459, 6.098], [-0.054, 6.682, 15.578], [10.188, 4.301, 6.55], [3.581, 5.792, 14.49], [1.618, 2.688, 5.709], [0.97, 7.788, 8.912], [1.68, 6.303, 9.099], [8.175, 0.086, 10.638], [4.386, 8.223, 7.636], [2.363, 1.91, 10.912], [6.209, 0.022, 7.555], [9.552, 0.647, 9.913], [0.701, 8.116, 7.377], [10.209, 9.089, 5.358], [1.175, 4.233, 10.715], [4.884, 3.97, 10.889], [6.171, 10.5, 5.925], [0.667, 1.459, 7.815], [8.933, 6.945, 15.13], [6.224, 4.389, 10.009], [4.177, 7.634, 10.075], [5.818, 1.536, 5.463], [7.659, 10.104, 5.349], [1.819, 3.884, 8.065], [4.148, 8.184, 6.013], [5.887, 1.155, 8.664], [1.2, 8.951, 6.073], [4.926, 4.071, 5.91], [9.696, 1.158, 8.405], [5.078, 9.391, 5.424], [8.148, 6.18, 10.477], [3.995, 4.422, 13.653], [1.77, 10.483, 6.085], [5.759, 2.565, 7.874], [1.886, 0.673, 19.597], [4.23, 2.4, 22.788], [0.23, 9.403, 21.2], [3.125, 5.676, 17.158], [0.794, 8.084, 15.438], [5.777, 2.404, 19.065], [6.896, 7.65, 21.685], [7.622, 2.356, 18.073], [4.233, 5.898, 22.787], [3.087, 0.65, 23.21], [6.604, 9.379, 17.382], [5.529, 7.648, 23.157], [10.336, 8.083, 18.914], [0.232, 5.902, 21.199], [5.481, 9.402, 21.201], [5.905, 7.15, 15.348], [0.277, 4.149, 23.154], [8.006, 2.4, 21.396], [8.009, 5.9, 21.394], [3.573, 5.706, 19.149], [6.912, 7.955, 19.584], [9.851, 7.443, 11.881], [6.538, 0.58, 19.654], [5.503, 9.451, 19.035], [8.944, 0.916, 14.787], [4.069, 3.766, 19.092], [8.337, 4.15, 23.207], [0.248, 5.979, 18.958], [5.478, 2.401, 21.201], [3.088, 7.651, 23.209], [0.377, 2.49, 18.052], [8.296, 7.209, 17.621], [0.227, 2.399, 21.197], [9.482, 2.399, 22.784], [3.086, 4.15, 23.212], [9.073, 9.537, 16.765], [5.528, 4.149, 23.157], [9.485, 9.399, 22.788], [9.295, 0.4, 19.26], [9.481, 5.899, 22.784], [0.28, 0.651, 23.156], [5.017, 5.596, 16.201], [1.645, 4.15, 21.684], [2.758, 9.401, 21.397], [2.441, 2.453, 18.534], [5.481, 5.899, 21.2], [1.516, 9.954, 17.143], [2.626, 2.978, 16.637], [9.186, 4.765, 19.033], [8.339, 0.652, 23.212], [4.232, 9.4, 22.786], [6.895, 0.65, 21.686], [3.681, 8.847, 18.712], [8.643, 9.123, 18.717], [0.213, 10.079, 15.662], [1.683, 4.489, 19.432], [2.756, 2.401, 21.399], [2.759, 5.899, 21.397], [7.297, 5.688, 18.443], [5.528, 0.652, 23.159], [1.645, 0.649, 21.682], [1.736, 9.289, 18.911], [1.988, 7.173, 19.526], [8.007, 9.4, 21.403], [1.647, 7.65, 21.683], [6.683, 4.163, 19.663], [8.338, 7.647, 23.211], [0.279, 7.651, 23.155], [6.894, 4.15, 21.683], [0.633, 5.877, 14.316], [7.553, 8.212, 15.973], [9.328, 2.376, 19.152], [-0.077, 2.675, 14.873], [5.323, 6.195, 18.21], [6.916, 4.944, 16.643], [4.818, 8.836, 13.881], [7.836, 4.479, 14.592], [4.918, 4.764, 12.28], [0.386, 5.814, 16.88], [6.58, 1.266, 15.934], [8.298, 7.577, 7.159], [4.27, 1.316, 18.296], [1.309, 0.921, 14.819], [0.83, 7.768, 13.229], [1.973, 4.692, 15.617], [3.437, 1.035, 15.53]]}, "run_times": ["melt and quench of 2 cells with the learned potential PET-MAD, 64 runs (158 atoms): 1,978 to 5,809 s each on 4 vCPUs (AMD EPYC, Intel Xeon).", "r²SCAN relaxation, 126 runs (158 atoms): 113 to 1,008 s each on 16 vCPUs (AMD EPYC, Intel Xeon).", "HSE06 single point, 3 runs (158 atoms): 393 to 486 s each on 16 vCPUs (AMD EPYC)."]}